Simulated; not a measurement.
{"material": "amorphous Si₇₀Mg₃₀ oxynitride with 24% N", "family": "silicate, aluminate and oxynitride glasses", "design": {"Al": 0, "Mg": 30, "Sr": 0, "La": 0, "Y": 0, "Sc": 0, "Ta": 0, "Ti": 0, "nitrogen": 24}, "nominal_atomic_percent": {"Si": 27.8, "Mg": 11.91, "O": 45.82, "N": 14.47}, "method": "A learned potential (a NEP fitted to r²SCAN) cooled 16 melts of about 401 atoms from 4092 K at 7 K/ps in LAMMPS. Anions were kept from pairing in the melts, and any percentage of N in the name is of the anions. The densities and neighbours are the potential's, at 300 K, over the 16 that stayed amorphous. The mean coordination counts the anions around a cation, which lie within 2.7 Å of Mg and 2.1 Å of Si, or 0.1 Å more for nitrogen. The neighbours are counted in the same way. The rest are means over small cells, which the potential quenched faster. r²SCAN in the DFT code relaxed the atoms without spin, in a cell whose volume the potential had set, and HSE06 was run on the result. A gap lies between a cell's highest filled and lowest empty levels at Γ, so tail and defect states count. The formation energy is from the elements' crystals and O₂ and N₂ molecules, with no correction. The quench is many orders of magnitude faster than any real melt's, and the glass has no hydrogen or pores, so a deposited film may be denser or lighter. This composition may crystallise, unmix or lose nitrogen when it is really melted.", "check_against_measurements": {"summary": "This method's density was compared with 56 measurements on bulk silicate, aluminate and oxynitride glasses, of which 23 were new after the potential's last refit. It was 4% low on average and 11% low at worst, in the only glass with Ta, and a change between two glasses was off by 3.7% (root mean square). Only one glass had Ti, and every one with nitrogen also had Mg, Sr, Sc, Y or La. The number density is the same quantity over the known mean mass, so it has the same errors. No deposited film was compared, and nor was any gap, formation energy or coordination number.", "properties": {"density": {"bar": "met", "least_change_taken_as_resolved": "8%"}, "number density": {"bar": "met", "least_change_taken_as_resolved": "8%"}}}, "density_g_per_cm3": {"mean": 2.641, "standard_error": 0.006}, "atoms_per_nm3": {"mean": 79.283, "standard_error": 0.187}, "mean_coordination": {"mean": 4.21, "standard_error": 0.008}, "formation_energy_ev_per_atom": {"mean": -2.403, "standard_error": 0.004}, "r2scan_gap_ev": {"mean": 3.527, "standard_error": 0.081}, "hse06_gap_ev": {"mean": 4.458, "standard_error": 0.087}, "each_glass_density_g_per_cm3": [2.602, 2.648, 2.665, 2.598, 2.654, 2.641, 2.654, 2.696, 2.634, 2.643, 2.617, 2.639, 2.669, 2.642, 2.617, 2.637], "neighbours": {"Mg": {"O": {"number": 3.73, "distance_angstrom": 2.102}, "N": {"number": 0.959, "distance_angstrom": 2.191}}, "Si": {"O": {"number": 2.715, "distance_angstrom": 1.644}, "N": {"number": 1.289, "distance_angstrom": 1.722}}}, "small_cells": {"asked": 6, "relaxed": 6, "with_hse06": 6, "whose_relaxation_ended_early": 0, "with_crystalline_order": 0}, "run_times": ["a learned potential's quench at 7 K/ps in LAMMPS, 4 melts to a run, 4 runs (400 to 401 atoms): 3,990 to 4,203 s each on 4 vCPUs (AMD EPYC).", "a learned potential's quench of 6 small cells in LAMMPS (83 atoms): 349 s on 4 vCPUs (AMD EPYC).", "r²SCAN relaxation, 6 runs (81 to 83 atoms): 27 to 75 s each on 16 vCPUs (Intel Xeon).", "r²SCAN single point, 6 runs (81 to 83 atoms): 7 to 14 s each on 16 vCPUs (Intel Xeon).", "HSE06 single point, 6 runs (81 to 83 atoms): 15 to 47 s each on 16 vCPUs (Intel Xeon)."]}